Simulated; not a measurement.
{"formula": "KPtTeO6", "space_group": "P312", "property": "band gap", "method": {"name": "HSE06, without phonons or spin–orbit coupling", "program": "dft", "known_error": "We have no test on such magnets, and in our tests on 44 magnetic insulators of 3d metals HSE06 missed the measured gap by 0.7 eV on average."}, "notes": ["The least direct gap is taken within one spin.", "HSE06's band edges were sought on its k-mesh, at points where the ground state's bands lie at or near their edges, and where its own levels pointed to a narrower gap. So a place that symmetry doesn't fix is usually taken from those bands, and is only rough.", "HSE06 with spin–orbit coupling isn't set up here for magnets.", "Spin–orbit coupling, which is left out, may change this gap.", "Coordinates of k are in the reciprocal axes of the conventional cell.", "The remaining notes are on the crystal's structure and ground state.", "The ground state's two gaps alone don't show whether spin–orbit coupling has inverted the bands.", "Without a U, r²SCAN can turn an insulating oxide or halide with moments into a metal.", "r²SCAN can give a metal moments that are too large, or that the real one lacks, and can choose the wrong order."], "caution": "Some of these results are doubtful; see the notes after them.", "structure": {"cell": {"a": 5.207, "c": 6.022}, "sites": [["K", "1a", 0, 0, 0], ["Pt", "1d", "1/3", "2/3", 0.5], ["Te", "1f", "2/3", "1/3", 0.5], ["O", "6l", 0.3768, 0.0047, 0.68]], "relaxed_in": "r²SCAN", "starting_structure": "a calculated one from the Alexandria database"}, "values": {"band_gap_eV": 1.12, "gap_type": "indirect", "valence_top_at": "M", "conduction_bottom_at": "near k = (0.22, 0, 0)", "least_direct_gap_eV": 1.15, "least_direct_gap_at": "M", "band_gap_with_spin_orbit_eV": null, "sizes_of_the_largest_moments_within_atomic_spheres_μB": {"Pt": 0.33, "O": 0.21}}, "ground_state": {"method": "r²SCAN", "program": "dft", "energy_above_hull_meV_per_atom": 34, "band_gap_eV": 0.0, "band_gap_with_spin_orbit_eV": 0.07, "magnetic_order": "ferromagnetic", "kind_of_order_is_decided_in_this_method": false}, "notes_on_the_results": {"notes": ["Both edges belong to the minority spin.", "HSE06 can hold up moments and open a false gap in a compound of a 4d or 5d metal that is really a metal, as many ruthenates and molybdates are.", "The structure was relaxed as a metal's, since r²SCAN leaves it no gap.", "The remaining notes are on the crystal's structure and ground state.", "The magnetic order is undecided, since the lowest states are too close to rank with confidence.", "A distortion to a lower symmetry strains the crystal by up to 1.6% and shifts atoms by up to 0.04 Å, which is averaged out in the structure that is given."]}, "run_times": {"this_property": ["HSE06 single point with band energies, 2 runs (9 atoms, 108 k-points, spin-polarised): 49 s (bands at 5 k-points) and 57 s (bands at 8 k-points) on 16 vCPUs."]}}